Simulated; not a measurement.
{"formula": "CaSnSiO5", "space_group": "C2/c", "property": "relaxed structure and ground state", "method": {"name": "PBE+D3", "program": "dft", "in_general": "The crystal is relaxed with density functional theory in a plane-wave PAW code, using PBE+D3, with spin. That is PBE, a GGA functional, with the D3(BJ) correction for dispersion forces. DFT starts from a learned potential's guess (PET-MAD or PET-OMat) where that lies near the starting structure, and from the starting structure too where the guess goes far. A few collinear magnetic orders are tried wherever a moment survives, and the relaxation keeps the starting symmetry unless such an order lowers it. All this is at 0 K, for perfectly ordered crystals, without zero-point energy, spin–orbit coupling or a Hubbard U."}, "structure": {"cell": {"a": 6.708, "b": 8.949, "c": 7.183, "beta": 113.35}, "sites": [["Ca", "4e", 0, 0.3386, 0.25], ["Sn", "4a", 0, 0, 0], ["Si", "4e", 0, 0.6816, 0.25], ["O", "4e", 0, 0.0903, 0.25], ["O", "8f", 0.1126, 0.2131, 0.6294], ["O", "8f", 0.1732, 0.4334, 0.9153]], "relaxed_in": "PBE+D3", "starting_structure": "a measured one from the Crystallography Open Database", "before_relaxation": {"space_group": "C2/c", "cell": {"a": 6.668, "b": 8.89, "c": 7.152, "beta": 113.36}, "sites": [["Ca", "4e", 0, 0.3372, 0.25], ["Sn", "4a", 0, 0, 0], ["Si", "4e", 0, 0.6815, 0.25], ["O", "4e", 0, 0.087, 0.25], ["O", "8f", 0.112, 0.2116, 0.63], ["O", "8f", 0.176, 0.4321, 0.9147]]}}, "values": {"volume_Å3_per_atom": 12.37, "density_g_per_cm3": 4.48, "formation_energy_eV_per_atom": -2.575, "band_gap_eV": 3.43, "least_direct_gap_eV": 3.46, "magnetic_order": "none"}, "measured": ["Measured at an unlisted temperature: a = 6.668 Å, b = 8.890 Å, c = 7.152 Å and β = 113.36° (Rath et al., American Mineralogist 88, 293, 2003; COD 9002892). The relaxed volume is 1.7% larger. In the measured cell, the relaxed fractional coordinates put every atom within 0.03 Å of its measured place."], "notes_on_the_results": {"notes": ["Relaxed CaSnSiO₅: space group C2/c, 16 atoms in the primitive cell, 12.37 Å³ per atom, 4.48 g/cm³", "Neighbours: Ca has 9 O (5 at 2.22 to 2.44, 2 at 2.76 and 2 at 3.17 Å) and 1 Si at 3.07 Å [4 more O at 3.77 to 3.87 Å]. Sn has 6 O (2 at 1.97 and 4 at 2.12 Å) [SnO₆ octahedron, angles 84 to 96°]. Si has 4 O at 1.65 Å [SiO₄ tetrahedron, angles 103 to 113°]. O1 has 2 Sn at 1.97 Å (132° apart) and 1 Ca at 2.22 Å. O2 has 1 Si at 1.65 Å, 1 Sn at 2.12 Å (Si–O–Sn 126°) and 2 Ca at 2.44 and 2.76 Å. O3 has 1 Si at 1.65 Å, 1 Sn at 2.12 Å (Si–O–Sn 137°) and 2 Ca at 2.41 and 3.17 Å. The shortest Sn–Si distance is 3.37 Å, Ca–Sn 3.43 Å and Sn–Sn 3.59 Å.", "Formation energy: −2.575 eV per atom, from fcc Ca (space group Fm-3m), white Sn (space group I4_1/amd; PBE+D3 puts this form 49 meV per atom lower than grey Sn), Si (space group Fd-3m) and O₂ molecules.", "Magnetism: no moments survive from a start with parallel spins.", "Band gap (PBE+D3): 3.43 eV, indirect, from the zone-boundary point k = (0.5, 0.5, 0) to Γ. The least direct gap is 3.46 eV, at Γ. Here k is in the reciprocal axes of the conventional cell."]}, "run_times": {"this_calculation": ["PBE+D3 single point, 2 runs (16 atoms): 7 s (48 k-points, spin-polarised) and 12 s (245 k-points) on 4 vCPUs (AMD EPYC).", "PBE+D3 relaxation (16 atoms, 48 k-points, 6 steps): 8 s on 4 vCPUs (AMD EPYC).", "PBE+D3 single point with band energies, 2 runs (16 atoms, 48 k-points): 6 s (bands at 13 k-points) and 13 s (bands at 108 k-points) on 4 vCPUs (AMD EPYC).", "s-dftd3, D3 dispersion energies at several volumes (16 atoms): 2 s on 4 vCPUs (AMD EPYC).", "Together these used 3.2 vCPU-minutes."]}}